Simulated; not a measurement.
{"reaction": "[SnCl4]2 → 2 SnCl4", "what": "Splitting the dimer of tin tetrachloride, in the gas", "about": "Each species is calculated as one uncharged molecule in vacuum, in its lowest form found, whatever its form in a real solid, liquid or vapour. Molecules are chosen to fill series, and some have never been made.", "series": ["Splitting the dimer of MCl4, in the gas", "Splitting the dimer of SnZ4, in the gas"], "method": {"program": "The DFT code, in Gaussian basis sets, with all electrons and scalar relativity (X2C).", "structures": "Shapes, conformers and spins were searched with the learned potential OrbMol-v2. The lowest few of each spin were then relaxed in PBE0-D3(BJ), which also gave the harmonic vibrations. That used x2c-TZVPPall on C and H, and the energies' basis on other atoms.", "energies": "Single points on those structures, each with a search for lower electronic states, in x2c-TZVPPall (quadruple zeta from K on) with added diffuse functions, and with no counterpoise correction. Open shells are unrestricted, and so is a singlet where that lowers it. Each species has the spin that is lowest in ωB97M-V, which is the main method. ωB97M(2) is a double hybrid.", "CCSD(T)": "On restricted Hartree–Fock orbitals, in x2c-TZVPPall, plus MP2's change on going to x2c-QZVPPall with added diffuse functions. Hf to Hg instead have cc-pwCVTZ-PP and cc-pwCVQZ-PP, with core potentials. The valence is correlated, with any shells just under it, and the rest is frozen. It isn't extrapolated to a complete basis.", "thermal_terms": "An ideal gas at 1 bar, of rigid rotors with PBE0-D3(BJ)'s unscaled harmonic vibrations. The entropy of modes under about 100 cm⁻¹ is damped by Grimme's formula. Only one conformer counts, so entropies and free energies of floppy molecules are rough. All the methods share these terms, and the spin–orbit shift.", "charges_and_bond_orders": "Intrinsic charges and spin populations come from the DFT code's own form of intrinsic atomic orbitals, and bond orders are Wiberg–Mayer indices in similar orbitals.", "spin_orbit_coupling": "Its shift is that of self-consistent two-component PBE0, in a triple-zeta basis with spin–orbit core potentials on heavy atoms. A light degenerate radical has its first-order lowering instead, and a free F, Cl or Br atom has its hydride's shift plus that lowering (an atom's from the DFT code's built-in PBE atom)."}, "check_against_measurements": "On 20 measured enthalpies of splitting dimers (halides of Li, Na, K, Al, Ga, In, Sn and Fe, and Al2Me6), ωB97M-V is off by a mean of 5 kJ/mol (3.1%), and passes the marks that were set beforehand. Its changes between like molecules are 14% off, and 28 of the 28 clear ones have the right sign. The other methods' mean errors are PBE0-D3(BJ) 3.7%, r²SCAN-D4 3.7%, ωB97M(2) 2.9%, CCSD(T) 1.5% on 12. CCSD(T)'s leaves out 2 cases with a free Cu atom or opposed spins, withheld by a rule made after this check showed that such values can be far off.", "check_of_the_search": "Of 139 random reactions that were searched again, with 2.5 times the effort and other random starts, 0 of 263 species and 2 of 32 saddles came out over 4 kJ/mol lower. The largest fall in a barrier was 41 kJ/mol (13%). The reaction enthalpies moved by a mean of 0.1 kJ/mol (0.04%). That leaves out 1 whose repeat hadn't ended.", "products_less_reactants": {"enthalpy_at_298_K_kJ_per_mol": {"ωB97M-V": 15.7, "PBE0-D3(BJ)": 14.7, "r²SCAN-D4": 11.5, "ωB97M(2)": 12.8, "CCSD(T)": 12.5}, "agreement": "The 5 values agree on its sign. They span 4 kJ/mol, or 27% of ωB97M-V's.", "its_parts_kJ_per_mol": {"ωB97M-V electronic energy": 20.7, "spin–orbit shift": 0.0, "PBE0-D3(BJ) zero-point energy": -1.3, "heating to 298 K": -3.7}, "PBE0-D3(BJ)_entropy_at_298_K_J_per_mol_K": 134, "ωB97M-V_Gibbs_energy_at_1_bar_kJ_per_mol": {"298 K": -24, "500 K": -56, "700 K": -89}, "D3(BJ)_dispersion's_part_of_PBE0's_value_kJ_per_mol": 19.2}, "ceilings_on_the_rate": {"method": "A rough ceiling, as no path was searched: the equilibrium constant, times the rate at which the two products would rejoin if every collision of hard spheres 5 Å across did so, and at most kT/h. A barrier to rejoining, a change of spin or the need to line up makes the real rate lower, perhaps by powers of ten. It's the forward rate alone, in the high-pressure limit, so a small molecule at a reactor's pressure can be far slower, and a surface far faster. The rates aren't checked against measurements, and an error of 10 kJ/mol changes one 8-fold at 300 °C. The methods share their entropies, whose error can be tenfold too, and isn't in the spread.", "200 °C": "In every method it's at the cap that kT/h sets, 10^13.0 per s, so the energies don't limit it.", "300 °C": "In every method it's at the cap that kT/h sets, 10^13.1 per s, so the energies don't limit it.", "400 °C": "In every method it's at the cap that kT/h sets, 10^13.1 per s, so the energies don't limit it."}, "species": [{"species": "[SnCl4]2", "name": "tin tetrachloride dimer", "formula": "Cl8Sn2", "spin": "singlet", "starts_relaxed": {"by the learned potential": 40, "by DFT, until clearly higher": 4}, "in_PBE0-D3(BJ)": {"bonds_to_the_centre": [{"ligand": "Cl", "count": 8, "distances_Å": {"Sn–Cl": 2.29}, "bond_order": 0.85, "relaxed_force_constant_N_per_m": 249, "ligand's_intrinsic_charge_e": -0.33}], "angles_degrees": {"Cl–Sn–Cl": [108, 109, 110, 111]}, "distance_between_the_centres_Å": 4.87, "bond_order_between_the_centres": 0.0, "centre's_charge_e": {"intrinsic": 1.29, "Bader": 2.08}, "dipole_moment_D": 0.01, "highest_filled_level_eV": -9.7, "orbital_gap_eV": 6.43, "zero_point_energy_kJ_per_mol": 26.8, "entropy_at_298_K_J_per_mol_K": 593, "strongest_harmonic_infrared_bands_[cm⁻¹,km/mol]": [[121, 65], [401, 270], [407, 99]], "atoms_Å": "Sn 0.000 0.000 0.000; Cl -1.607 0.441 1.571; Cl 1.997 -0.291 1.092; Cl -0.563 -1.910 -1.128; Cl 0.126 1.767 -1.447; Sn 4.550 0.316 -1.706; Cl 6.063 0.616 -3.399; Cl 5.527 -0.915 -0.043; Cl 3.914 2.364 -0.909; Cl 2.743 -0.811 -2.561"}}, {"species": "SnCl4", "name": "tin tetrachloride", "formula": "Cl4Sn", "spin": "singlet", "starts_relaxed": {"by the learned potential": 16, "by DFT, until clearly higher": 3}, "in_PBE0-D3(BJ)": {"bonds_to_the_centre": [{"ligand": "Cl", "count": 4, "distances_Å": {"Sn–Cl": 2.289}, "bond_order": 0.85, "relaxed_force_constant_N_per_m": 251, "ligand's_intrinsic_charge_e": -0.33}], "angles_degrees": {"Cl–Sn–Cl": [109, 110]}, "centre's_charge_e": {"intrinsic": 1.31, "Bader": 2.07}, "dipole_moment_D": 0.0, "highest_filled_level_eV": -9.78, "orbital_gap_eV": 6.59, "zero_point_energy_kJ_per_mol": 12.7, "entropy_at_298_K_J_per_mol_K": 364, "strongest_harmonic_infrared_bands_[cm⁻¹,km/mol]": [[123, 30], [403, 194]], "atoms_Å": "Sn 0.000 0.000 0.000; Cl -1.517 -1.010 -1.386; Cl 2.059 0.006 -1.000; Cl -0.657 2.154 0.410; Cl 0.115 -1.151 1.976"}}], "notes_on_the_results": {"remarks": ["The lowest dimer found is a loose pair, with no bonded bridge."]}, "run_times": ["search over shapes, conformers and spins, with the learned potential OrbMol-v2, 2 runs (5 to 10 atoms): 18 to 99 s each on 4 vCPUs (AMD EPYC).", "PBE0-D3(BJ) relaxations and vibrations, in the DFT code (10 atoms): 1,658 s on 8 vCPUs (AMD EPYC).", "single points in four functionals, with PBE0's charges and bond orders, in the DFT code (10 atoms): 152 s on 8 vCPUs (AMD EPYC).", "PBE0-D3(BJ) relaxations and vibrations, in the DFT code (5 atoms): 192 s on 4 vCPUs (AMD EPYC).", "single points in four functionals, with PBE0's charges and bond orders, in the DFT code (5 atoms): 29 s on 4 vCPUs (AMD EPYC).", "PBE0 single points without and with spin–orbit coupling, in the DFT code (10 atoms): 35 s on 8 vCPUs (AMD EPYC).", "CCSD(T) in a triple-zeta basis, and MP2 in a quadruple-zeta one, in the DFT code (10 atoms): 23 s on one H200.", "PBE0 single points without and with spin–orbit coupling, in the DFT code (5 atoms): 7 s on 4 vCPUs (AMD EPYC).", "CCSD(T) in a triple-zeta basis, and MP2 in a quadruple-zeta one, in the DFT code (5 atoms): 21 s on 8 vCPUs (AMD EPYC)."]}